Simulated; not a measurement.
{"formula": "K5MnH8", "space_group": "Cmmm", "property": "magnetic ground state among collinear orders", "method": {"name": "r²SCAN", "program": "dft", "known_error": "On insulators without a U in our tests, it told rightly whether a magnet has a net moment or is an antiferromagnet in 124 of 135, missed measured ordered moments by 0.4 μB on average, and gave an order to 9 of 22 that really have none. Its competing phases and elements may have used any of our builds. Put on one zero, their energies agreed within 0.13 meV per atom in nine of ten, but about one magnetic run in fifty ended in another state."}, "notes": ["The moments are spins alone, and a site's is that within a sphere whose radius is about 0.4 of its atom's shortest bond."], "caution": "Some of these results are doubtful; see the notes after them.", "structure": {"cell": {"a": 7.661, "b": 10.056, "c": 7.449}, "sites": [["K", "2a", 0, 0, 0], ["K", "8m", 0.25, 0.25, 0.2648], ["Mn", "2d", 0, 0, 0.5], ["H", "4i", 0, 0.2635, 0], ["H", "4j", 0, 0.1671, 0.5], ["H", "8o", 0.1523, 0, 0.3387]], "relaxed_in": "r²SCAN", "starting_structure": "a calculated one, made by putting other elements into a structure from the Materials Project or the Crystallography Open Database and relaxing it with the learned potential PET-OMat"}, "values": {"magnetic_order": "antiferromagnetic", "kind_of_order_is_decided_in_this_method": false, "net_moment_μB_per_formula_unit": 0.0, "site_moments_μB": {"Mn": [1.6, -1.6]}, "list_of_orders": [{"order": "the ground state's order (spins opposed in all of the Mn–Mn pairs at 6.32 Å and all at 7.45 Å)", "energy_meV_per_magnetic_atom": -0.6}, {"order": "spins opposed in all of the Mn–Mn pairs at 6.32 Å and none at 7.45 Å", "energy_meV_per_magnetic_atom": -0.5}, {"order": "spins opposed in half of the Mn–Mn pairs at 6.32 Å and all at 7.45 Å", "energy_meV_per_magnetic_atom": -0.3}, {"order": "spins opposed in half of the Mn–Mn pairs at 6.32 Å and none at 7.45 Å", "energy_meV_per_magnetic_atom": -0.2}, {"order": "parallel spins", "energy_meV_per_magnetic_atom": 0}]}, "ground_state": {"method": "r²SCAN", "program": "dft", "energy_above_hull_meV_per_atom": 57}, "notes_on_the_results": {"notes": ["By their coarse meshes of k-points, the list's energies can be several meV off.", "The lowest orders that were compared lie within 1 meV per magnetic atom of each other, so in this method the crystal would order only below about 10 K, if at all, unless other pairs of spins couple more strongly.", "The magnetic order is undecided, since the lowest states are too close to rank with confidence. One of them has a net moment of 2.0 μB per formula unit, and the values are for another. Spins are opposed in all of the Mn–Mn pairs at 6.32 Å and in all at 7.45 Å. With its spins parallel, the net moment is 2.00 μB per formula unit, which counts the spin outside the spheres too.", "This is the lowest state found from seven collinear starts. The list's distances and energies, per Mn, are from rougher runs with fewer k-points, on the structure relaxed from parallel spins. With the full k-points, and relaxed only where that promised a gain, this state lies 0.6 meV per Mn below parallel spins. Relaxing this order promised next to no gain, so its structure is the one to which the parallel start relaxed. The gap depends on the order: in r²SCAN and on the same k-points, another state, with a net moment of 2.0 μB per formula unit, has a gap that is 0.20 eV narrower. The list leaves out further states, from −0.1 up.", "Without a U, the gap in r²SCAN of a compound with moments on an open d shell can be several times too narrow."]}}